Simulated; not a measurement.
{"formula": "Co2RuInC", "space_group": "P4/mmm", "property": "magnetic ground state among collinear orders", "method": {"name": "r²SCAN", "program": "dft", "known_error": "On metals of V to Ni other than oxides and halides in our tests, it told rightly whether a magnet has a net moment or is an antiferromagnet in 82 of 96, made strong magnets' net moments 14% too large on average, and gave moments to 13 of 22 that have no magnetic order. Its competing phases and elements may have used any of our builds. Put on one zero, their energies agreed within 0.13 meV per atom in nine of ten, but about one magnetic run in fifty ended in another state."}, "notes": ["The moments are spins alone, and a site's is that within a sphere whose radius is about 0.4 of its atom's shortest bond.", "r²SCAN puts the magnetic metals Cr, Fe and Co too low in energy beside many of their compounds, so one that has been made can seem unstable, most of all where that element is among its competing phases.", "Plain r²SCAN's moments in the antiferromagnetic metals that we tested were about right where the measured ones are large, but 1 to 2 μB too high where those are about 2 μB or less. Plain r²SCAN also gives moments, small or large, to many metals that have no magnetic order."], "caution": "Some of these results are doubtful; see the notes after them.", "values": {"magnetic_order": "antiferromagnetic", "kind_of_order_is_decided_in_this_method": true, "net_moment_μB_per_formula_unit": 0.0, "site_moments_μB": {"Co": [1.24, -1.24]}, "list_of_orders": [{"order": "the ground state's order (spins opposed in none of the Co–Co pairs at 2.74 Å, none of the other Co–Co pairs at 3.87 Å and all of the Co–Co pairs at 4.02 Å)", "energy_meV_per_magnetic_atom": -51}, {"order": "parallel spins", "energy_meV_per_magnetic_atom": 0}, {"order": "spins opposed in half of the Co–Co pairs at 2.74 Å, all of the other Co–Co pairs at 3.87 Å and none of the Co–Co pairs at 4.02 Å", "energy_meV_per_magnetic_atom": 25}, {"order": "spins opposed in all of the Co–Co pairs at 2.74 Å, none of the other Co–Co pairs at 3.87 Å and all of the Co–Co pairs at 4.02 Å (0.9 μB on Co)", "energy_meV_per_magnetic_atom": 115}]}, "structure": {"cell": {"a": 3.876, "c": 4.029}, "sites": [["Co", "2e", 0, 0.5, 0.5], ["Ru", "1a", 0, 0, 0], ["In", "1c", 0.5, 0.5, 0], ["C", "1b", 0, 0, 0.5]], "relaxed_in": "r²SCAN", "starting_structure": "a calculated one from the Alexandria database"}, "ground_state": {"method": "r²SCAN", "program": "dft", "energy_above_hull_meV_per_atom": 128}, "notes_on_the_results": {"notes": ["By their coarse meshes of k-points, the list's energies can be several meV off.", "Spins are parallel out to 3.88 Å, and opposed in all of the Co–Co pairs at 4.03 Å and in all at 4.87 Å. The spins form alternating (001) layers, 4.0 Å apart.", "This is the lowest state found from nine collinear starts. The list's distances and energies, per Co, are from rougher runs with fewer k-points, on the structure relaxed from parallel spins. With the two compared states relaxed and with the full k-points, this state lies 52 meV per Co below parallel spins. The list leaves out further states, from +32 up."]}}